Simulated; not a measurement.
{"formula": "CuCrO2", "space_group": "C2/m", "property": "electric field gradients and quadrupole couplings", "method": {"name": "r²SCAN+U (U = 1 eV on Cr)", "program": "dft", "known_error": "In our tests on 74 crystals, none a known magnet or with a U, 83 quadrupole couplings lay typically 10% from the measured ones, but small ones can be far off, and in four salts with nearly degenerate d orbitals Fe's Mössbauer splittings were mostly 1.6 to 3 times too large."}, "notes": ["The gradients are for atoms at rest. Vzz is the tensor's principal value of largest size. A coupling is the size of eQVzz/h, for the isotope's tabulated quadrupole moment Q (Stone, IAEA, INDC(NDS)-0833, 2021).", "The gradients are those of the magnetic state, whose order, uneven filling of the orbitals or slight distortion can give a site a gradient or an asymmetry that the structure's symmetry forbids. Where it makes a site's atoms differ, the largest is given. An NQR line leaves out the hyperfine field of that order, which would split it.", "The remaining notes are on the crystal's structure and ground state.", "In our tests on oxides, the gap in r²SCAN with a U missed measured ones by 0.5 eV on average, and was about as often too wide as too narrow.", "r²SCAN+U can choose the wrong magnetic order, or give one to a crystal that really has none."], "values": {"sites": {"Cu": {"Vzz_1e21_V_per_m2": -7.97, "asymmetry": 0.0, "Vzz_axis": "towards a neighbouring O", "isotope": "63Cu", "quadrupole_coupling_size_MHz": 42.4, "highest_NQR_line_MHz": 21.2}, "Cr": {"Vzz_1e21_V_per_m2": 1.48, "asymmetry": 0.32, "isotope": "53Cr", "quadrupole_coupling_size_MHz": 5.36, "highest_NQR_line_MHz": 2.72}, "O": {"Vzz_1e21_V_per_m2": 2.71, "asymmetry": 0.07, "isotope": "17O", "quadrupole_coupling_size_MHz": 1.67, "highest_NQR_line_MHz": 0.502}}}, "structure": {"cell": {"a": 5.118, "b": 2.989, "c": 5.939, "beta": 106.38}, "sites": [["Cu", "2a", 0, 0, 0], ["Cr", "2d", 0, 0.5, 0.5], ["O", "4i", 0.1065, 0, 0.3223]], "relaxed_in": "r²SCAN+U (U = 1 eV on Cr)", "starting_structure": "a calculated one from the Open Quantum Materials Database"}, "ground_state": {"method": "r²SCAN+U", "program": "dft", "energy_above_hull_meV_per_atom": 0, "magnetic_order": "antiferromagnetic"}, "notes_on_the_results": {"notes": ["By Löwdin's projections, Cu's d orbitals hold 9.65 electrons, and dxy + dx²−y² − (dxz + dyz)/2 − dz² is +0.30, with z along the axis of Vzz. These counts move charge from anions to cations, so they compare only between sites with like neighbours, and to about 0.03 electron. A positive imbalance makes Vzz more positive, but uneven p orbitals, which aren't counted, often outweigh it.", "The remaining notes are on the crystal's structure and ground state.", "The crystal's structure is within 0.1 Å of space group R-3m."]}, "run_times": {"this_property": ["r²SCAN+U single point with electric field gradients (8 atoms, 640 k-points, spin-polarised): 18 s on 16 vCPUs (AMD EPYC).", "r²SCAN+U single point (8 atoms, 640 k-points, spin-polarised): 15 s on 16 vCPUs (AMD EPYC).", "Together these used 8.8 vCPU-minutes."]}}